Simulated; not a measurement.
{"formula": "Zr3ZnN", "space_group": "Cmcm", "property": "plasma frequency and Fermi velocity", "method": {"name": "r²SCAN", "program": "The DFT code and BoltzTraP2 26.3.1", "known_error": "In our tests on 28 metals, its plasma frequencies missed the measured ones by 13% in the median and were mostly too high, most of all in the magnets Fe and FeSn, at 1.7 and 2.6 times the measured."}, "notes": ["BoltzTraP2 interpolated the bands from 551 irreducible k-points. The sums over the Fermi surface are at 300 K, without spin–orbit coupling. The plasma frequency is Drude's, unscreened. All electrons are taken to have one mean free path λ, which isn't calculated. Correlations that make electrons heavier are left out."], "values": {"plasma_frequency_eV": 3.25, "rms_fermi_velocity_1e5_m_per_s": 3.18, "resistivity_times_mean_free_path_1e-16_ohm_m2": 17.2, "lowest_plasma_frequency_eV": 1.84, "highest_plasma_frequency_eV": 4.67, "resistivity_times_mean_free_path_along_best_axis_1e-16_ohm_m2": 9.47, "resistivity_times_mean_free_path_along_worst_axis_1e-16_ohm_m2": 51.0}, "structure": {"cell": {"a": 3.352, "b": 11.491, "c": 8.885}, "sites": [["Zr", "4c", 0, 0.0499, 0.25], ["Zr", "8f", 0, 0.374, 0.0489], ["Zn", "4c", 0, 0.7442, 0.25], ["N", "4a", 0, 0, 0]], "relaxed_in": "r²SCAN", "starting_structure": "a calculated one from the Materials Project"}, "ground_state": {"method": "r²SCAN", "program": "dft", "energy_above_hull_meV_per_atom": 0, "magnetic_order": "none"}, "notes_on_the_results": {"notes": ["The plasma frequency is 4.67 eV along a, 2.55 along c and 1.84 along b, with a root mean square of 3.25.", "The resistivity times λ is 9.47 × 10⁻¹⁶ Ω m² along a, 20.4 along c and 51.0 along b, with a harmonic mean of 17.2."]}, "run_times": {"this_property": ["r²SCAN single point with band energies, 5 runs (10 atoms, 288 k-points): from 8 s (bands at 220 k-points) to 16 s (bands at 320 k-points) on 16 vCPUs (AMD EPYC), summing to 57 s.", "BoltzTraP2, band interpolation and Boltzmann transport, 3 runs (10 atoms, 6 bands): from 3 s (88 irreducible k-points) to 4 s (551 irreducible k-points) on 4 vCPUs (Intel Xeon), summing to 10 s.", "Together these used 16 vCPU-minutes."]}}